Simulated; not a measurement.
{"formula": "Cd2CoBr6", "space_group": "P-31m", "property": "magnetic ordering temperature, exchange couplings and magnons", "method": {"name": "r²SCAN+U+rVV10 (U = 2.3 eV on Co) fit to collinear orders' energies, with a classical Monte Carlo", "program": "The DFT code and UppASD 6.0.2", "known_error": "On oxides and fluorides with a U it was mostly too low, and came within a quarter of the measured ordering temperature for 7 of 9 in our first test but only 1 of 11 in a second, where it gave 0.1 to 2 times the measured one, and it was far too high for a ferromagnetic iodide."}, "notes": ["These values belong to the calculated collinear order, which may well not be the real one, and another order would have others.", "The couplings are from the energies of collinear orders, with the relaxed crystal held. 14 runs were made, in cells of up to 36 atoms. The k-meshes have 12 to 32 points.", "The model leaves out anisotropy, which can hold a collinear order against a small gain.", "The Curie–Weiss temperature is much rougher than an ordering temperature, and can have the wrong sign where couplings compete.", "A coupling's neighbours are the number of such pairs that an atom of its first site has, on average.", "With the same couplings, quantum spins S would have mean-field and Curie–Weiss temperatures (S + 1)/S times as large as these classical ones.", "With a U the couplings and magnons may still be too strong. Classical spins order too low, which can hide that in the temperature.", "The remaining notes are on the crystal's structure and ground state.", "In our tests on five chlorides and bromides, the gap in r²SCAN with a U was up to 1.5 eV too narrow.", "r²SCAN+U+rVV10 can choose the wrong magnetic order, or give one to a crystal that really has none."], "caution": "Some of these results are doubtful; see the notes after them.", "structure": {"cell": {"a": 6.776, "c": 6.232}, "sites": [["Cd", "2c", "1/3", "2/3", 0], ["Co", "1a", 0, 0, 0], ["Br", "6k", 0.3164, 0, 0.2432]], "relaxed_in": "r²SCAN+U+rVV10 (U = 2.3 eV on Co)", "starting_structure": "a calculated one, made by putting other elements into a structure from the Materials Project or the Crystallography Open Database and relaxing it with the learned potential PET-OMat"}, "values": {"neel_temperature_K": null, "mean_field_temperature_K": null, "curie_weiss_temperature_K": -4.9, "model_keeps_the_order": false, "magnon_bandwidth_meV": null, "mean_spins_with_what_they_induce_μB": {"Co": 3.0}, "chief_couplings": [{"pair": "Co–Co", "distance_Å": 6.78, "neighbours": 6, "spins": "parallel", "J_meV": -0.01}, {"pair": "Co–Co", "distance_Å": 9.21, "neighbours": 6, "spins": "opposed", "J_meV": -0.2}]}, "ground_state": {"method": "r²SCAN+U+rVV10", "program": "dft", "energy_above_hull_meV_per_atom": 9, "magnetic_order": "antiferromagnetic"}, "notes_on_the_results": {"notes": ["They are fitted to E = −Σ J e·e over pairs of unit vectors, so a positive J favours parallel spins. There are 4 couplings, out to 9.2 Å, which take in those of longer bonds. Of the couplings, 2 are too small to tell from none, and taken as none. The fit misses the energies by 0.02 meV per spin, where those energies span 1.2 meV per spin.", "All of one atom's couplings add up to: Co +1.12 meV. In such a sum each counts as positive where it favours this order. In the model, parallel spins lie 1.2 meV per spin above this order, with the structure held.", "Cooled in UppASD, the model ends in a spiral or canted state, 0.06 meV per spin below this order. That gain is 9.0% of the cooled state's energy. In that state the Co–Co pairs at 6.78 Å that are parallel in this order have a mean cosine of −0.50.", "In a classical Monte Carlo (UppASD) the cooled state orders at 3.6 K, against 4.8 K in mean field. Since that state isn't the collinear order that was calculated, neither of its temperatures is given as a value. The order's stiffness depends on distant couplings, which stand in for all longer ones, so the Monte Carlo's figure is rough."]}, "run_times": {"this_property": ["r²SCAN+U+rVV10 single point, 4 runs (18 atoms, spin-polarised): from 32 s (32 k-points) to 44 s (18 k-points) on 4 vCPUs (Intel Xeon), summing to 2.5 min.", "r²SCAN+U+rVV10 single point, 10 runs (spin-polarised): from 11 s (18 atoms, 24 k-points) to 36 s (36 atoms, 12 k-points) on 16 vCPUs (Intel Xeon), summing to 4.1 min.", "UppASD, classical Heisenberg Monte Carlo temperature scan with the model's ground state (2 spins and 12 couplings per cell, supercells of some thousands of spins): 23 s on 16 vCPUs (AMD EPYC).", "Together these used 82 vCPU-minutes."]}}